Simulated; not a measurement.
{"formula": "Cu3Zn3Te2O12", "space_group": "I2_13", "property": "band gap", "method": {"name": "HSE06, without phonons or spin–orbit coupling, but for the values that name the coupling", "program": "dft", "known_error": "In our tests on nine magnetic oxides of copper, HSE06's gap was always wider than the measured one, by 1.4 eV on average."}, "notes": ["HSE06's band edges were sought on its k-mesh, at points where the ground state's bands lie at or near their edges, and where its own levels pointed to a narrower gap. So a place that symmetry doesn't fix is usually taken from those bands, and is only rough.", "Excitations within a partly filled d shell can absorb light far below this gap.", "That is with the moments along c, and is only an estimate, since a magnet's band edges may be other states in the two methods.", "Coordinates of k are in the reciprocal axes of the conventional cell.", "The remaining notes are on the crystal's structure and ground state.", "r²SCAN can choose the wrong magnetic order, or give one to a crystal that really has none."], "caution": "The crystal's structure or ground state is in some doubt; see the notes after the results.", "structure": {"cell": {"a": 9.592}, "sites": [["Cu", "12b", 0.4686, 0, 0.25], ["Zn", "12b", 0.9653, 0, 0.25], ["Te", "8a", 0.2536, 0.2536, 0.2536], ["O", "24c", 0.1045, 0.3733, 0.8249], ["O", "24c", 0.1091, 0.1319, 0.3291]], "relaxed_in": "r²SCAN", "starting_structure": "a calculated one from the Materials Project"}, "values": {"band_gap_eV": 2.91, "gap_type": "indirect", "valence_top_at": "near k = (0.51, 0.47, 0.47)", "conduction_bottom_at": "Γ", "least_direct_gap_eV": 3.08, "least_direct_gap_at": "Γ", "band_gap_with_spin_orbit_eV": 2.89, "sizes_of_the_largest_moments_within_atomic_spheres_μB": {"Cu": 0.76}}, "ground_state": {"method": "r²SCAN", "program": "dft", "energy_above_hull_meV_per_atom": 26, "band_gap_eV": 1.27, "band_gap_with_spin_orbit_eV": 1.25, "magnetic_order": "antiferromagnetic", "kind_of_order_is_decided_in_this_method": false}, "notes_on_the_results": {"notes": ["The gap with spin–orbit coupling is HSE06's, less the 0.02 eV that the coupling takes from the gap in r²SCAN on this structure.", "The remaining notes are on the crystal's structure and ground state.", "The magnetic order is undecided, since the lowest states are too close to rank with confidence.", "The gap depends on the order: in r²SCAN and on the same k-points, another state, with a net moment of 3.0 μB per formula unit, has a gap that is 0.15 eV narrower."]}, "run_times": {"this_property": ["HSE06 single point with band energies (40 atoms, 3×3×3 k-mesh, bands at 6 k-points, spin-polarised): 2.0 min on 32 vCPUs (AMD EPYC)."]}}